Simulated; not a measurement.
{"formula": "SrGa2Sn4", "space_group": "Cmmm", "property": "electric field gradients and quadrupole couplings", "method": {"name": "r²SCAN", "program": "dft", "known_error": "In our tests on 74 crystals, 83 quadrupole couplings of various elements lay typically 10% from the measured ones, and within 25% four times in five, though small ones can be far off."}, "notes": ["The gradients are for atoms at rest. Vzz is the tensor's principal value of largest size. A coupling is the size of eQVzz/h, for the isotope's tabulated quadrupole moment Q (Stone, IAEA, INDC(NDS)-0833, 2021). A site's number counts its element's sites in the structure's order.", "Spin–orbit coupling is left out, which can move the gradients at and beside Sn. In our tests it moved some heavy elements' by next to nothing, and Bi's in Bi₂Se₃ by over half.", "The remaining notes are on the crystal's structure and ground state.", "r²SCAN puts grey tin, the reference for Sn, about 0.1 eV per atom too far below white tin, the metal (against the real difference in Mehl et al., arXiv:2010.07168). So a metal's formation energy can be about 0.1 eV too high for each Sn atom, as our fit to measured intermetallics also finds, with a wide scatter. That changes its energy above the hull only where elemental Sn is a competing phase."], "caution": "Some of these results are doubtful; see the notes after them.", "values": {"sites": {"Sr": {"Vzz_1e21_V_per_m2": 1.94, "asymmetry": 0.07, "isotope": "87Sr", "quadrupole_coupling_size_MHz": 14.3, "highest_NQR_line_MHz": 2.39}, "Ga": {"Vzz_1e21_V_per_m2": -1.47, "asymmetry": 0.61, "Vzz_axis": "along b (towards a neighbouring Ga)", "isotope": "69Ga", "quadrupole_coupling_size_MHz": 6.1, "highest_NQR_line_MHz": 3.23}, "Sn1": {"Vzz_1e21_V_per_m2": -5.68, "asymmetry": 0.06}, "Sn2": {"Vzz_1e21_V_per_m2": -5.21, "asymmetry": 0.03}}}, "structure": {"cell": {"a": 4.458, "b": 19.333, "c": 4.461}, "sites": [["Sr", "2a", 0, 0, 0], ["Ga", "4j", 0, 0.4345, 0.5], ["Sn", "4i", 0, 0.3391, 0], ["Sn", "4j", 0, 0.1629, 0.5]], "relaxed_in": "r²SCAN", "starting_structure": "a calculated one from the Alexandria database"}, "ground_state": {"method": "r²SCAN", "program": "dft", "energy_above_hull_meV_per_atom": 161, "magnetic_order": "none"}, "notes_on_the_results": {"notes": ["By Löwdin's projections, Ga's p orbital along the axis of Vzz holds 0.72 electrons, and the two across it 0.75 each on average. These counts move charge from anions to cations, so they compare only between sites with like neighbours, and to about 0.03 electron. In our tests an imbalance of under 0.2 electron followed the gradient poorly.", "At Sr, Sn1 and Sn2, a coarser mesh of k-points may change the gradient by up to a quarter, or by 0.04 × 10²¹ V/m² where it is small."]}, "run_times": {"this_property": ["r²SCAN single point with electric field gradients, 2 runs (7 atoms): 15 s (1,944 k-points) and 19 s (1,050 k-points) on 16 vCPUs.", "r²SCAN single point (7 atoms, 560 k-points): 54 s on 4 vCPUs (Intel Xeon).", "Together these used 13 vCPU-minutes."]}}